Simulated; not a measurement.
{"formula": "YIr3Ge2", "space_group": "P6/mmm", "property": "Bader charges", "method": {"name": "r²SCAN, with Bader's analysis of the density", "program": "our DFT code", "known_error": "In our tests on over 100 crystals, our DFT code's and VASP's mean charges of an element differed by 0.01 e in the median, and by about 0.3 e at most, in perchlorates, where our DFT code's match a calculation with all the electrons."}, "notes": ["A Bader charge is not an oxidation state: in a salt it's usually smaller, and in an alloy it also counts how the atoms share the space.", "Our own script averages the atoms' charges, and gives any maximum of the density on a bond between two like atoms of a non-metal or metalloid to those atoms.", "Electrons between the atoms, as in an electride, count as an atom's unless the density has a maximum there.", "The values leave out spin–orbit coupling."], "structure": {"cell": {"a": 5.578, "c": 3.795}, "sites": [["Y", "1a", 0, 0, 0], ["Ir", "3g", 0.5, 0, 0.5], ["Ge", "2c", "1/3", "2/3", 0]], "relaxed_in": "r²SCAN", "starting_structure": "a calculated one from the Alexandria database"}, "values": {"mean_charges_e": {"Y": 1.9, "Ir": -0.9, "Ge": 0.4}, "mean_basin_volumes_Å3": {"Y": 15.3, "Ir": 20.4, "Ge": 12.8}}, "ground_state": {"method": "r²SCAN", "program": "our DFT code", "energy_above_hull_meV_per_atom": 68, "magnetic_order": "none"}, "run_times": {"this_property": ["Our DFT code, r²SCAN single point with Bader charges (6 atoms, 1,053 k-points): 23 s on 4 vCPUs (Intel Xeon)."]}}